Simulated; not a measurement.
{"formula": "Mn5Ge", "space_group": "Cmmm", "property": "relaxed structure and formation energy", "method": {"name": "r²SCAN", "program": "dft", "known_error": "On magnetic metals in our tests, it missed measured formation enthalpies by 0.08 eV per atom and volumes by 2% on average. Its competing phases and elements may have used one too. Put on one zero, their energies agreed within 0.13 meV per atom in nine of ten, but about one magnetic run in fifty ended in another state."}, "notes": ["A learned potential took the relaxation's first steps, and DFT finished it. No distortion of lower symmetry was looked for, except any that an order of spins or orbitals brings, so the crystal may be unstable against one.", "The hull is built from a list of measured and predicted phases of these elements, in the same method. Most of those were relaxed by a learned potential and then loosely by DFT, which in a few left the potential's cell as it was.", "In our tests the cohesive energies of 22 transition metals missed by 0.4 eV per atom on average, and a compound carries its elements' errors in proportion.", "The states at the Fermi level are averaged over about 0.1 eV.", "A label such as Mn1 counts that element's sites, in the structure's order.", "The formation energy is relative to antiferromagnetic δ-Mn (lower in r²SCAN than its usual form) and diamond Ge.", "Our list of phases has no other structure of this formula, so none was compared.", "r²SCAN can give a metal moments that are too large, or that the real one lacks, and can choose the wrong order.", "r²SCAN's large moments on Mn made several metals' volumes over 5% too large in our tests."], "caution": "Some of these results are doubtful; see the notes after them.", "values": {"formation_energy_eV_per_atom": -0.086, "energy_above_hull_meV_per_atom": 23, "cohesive_energy_eV_per_atom": 3.42, "band_gap_eV": 0.0, "states_at_fermi_level_per_eV_per_atom": 0.66, "unenhanced_sommerfeld_coefficient_mJ_per_K2_per_mol_of_atoms": 1.55, "density_g_per_cm3": 6.9, "volume_Å3_per_atom": 13.93, "magnetic_order": "ferrimagnetic", "kind_of_order_is_decided_in_this_method": false, "net_moment_μB_per_formula_unit": 2.4, "dimensions_of_bonding": 3, "is_polar": false, "nearest_neighbours_Å": {"Mn–Ge": 2.67, "Mn–Mn": 2.67}, "neighbours": {"Mn1": "8 Mn (4 at 2.67 and 4 at 2.68 Å) and 4 Ge at 2.75 Å [cuboctahedron]", "Mn2": "2 Ge at 2.67 Å and 10 Mn at 2.67 to 2.75 Å [cuboctahedron]", "Mn3": "10 Mn (2 at 2.67, 4 at 2.68 and 4 at 2.75 Å) and 2 Ge at 2.69 Å [cuboctahedron]", "Ge": "12 Mn (4 at 2.67, 4 at 2.69 and 4 at 2.75 Å) [cuboctahedron]"}, "shortest_distances_of_other_pairs_Å": {"Ge–Ge": 3.88}, "lowest_mixture_of_other_formulas": [{"formula": "Mn4Ge", "space_group": "I4/m", "share_of_atoms": 0.833, "formation_energy_eV_per_atom": -0.132, "structure_is_from": "our own calculations"}, {"formula": "Mn", "share_of_atoms": 0.167}], "energy_above_that_mixture_meV_per_atom": 23}, "structure": {"cell": {"a": 3.9, "b": 11.036, "c": 3.883}, "sites": [["Mn", "2a", 0, 0, 0], ["Mn", "4i", 0, 0.3343, 0], ["Mn", "4j", 0, 0.1675, 0.5], ["Ge", "2c", 0.5, 0, 0.5]], "relaxed_in": "r²SCAN", "before_relaxation": {"source": "a calculated one from the Alexandria database", "space_group": "Cmmm", "cell": {"a": 3.796, "b": 9.994, "c": 3.726}, "sites": [["Mn", "2a", 0, 0, 0], ["Mn", "4i", 0, 0.3244, 0], ["Mn", "4j", 0, 0.1734, 0.5], ["Ge", "2c", 0.5, 0, 0.5]]}}, "notes_on_the_results": {"notes": ["The relaxed crystal is itself among the listed phases, one from Alexandria.", "The magnetic order is undecided, since the runs disagree on how the lowest states rank.", "In its magnetic order, a distortion shifts atoms by up to 0.08 Å, which is averaged out in the structure that is given."]}, "run_times": {"relaxation_and_ground_state": ["The learned potential PET-OMat, first guess at the structure, which DFT may not use (6 atoms): 8 s on 4 vCPUs (AMD EPYC).", "r²SCAN single point, 23 runs (6 atoms, spin-polarised): from 10 s (144 k-points) to 30 s (972 k-points) on 4 vCPUs (AMD EPYC), summing to 6.5 min.", "r²SCAN single point, 21 runs (12 atoms, spin-polarised): from 6 s to 14 s (both of those: 270 k-points, light settings) on 16 vCPUs (AMD EPYC), summing to 3.3 min.", "r²SCAN relaxation, 9 runs (spin-polarised): from 11 s (6 atoms, 480 k-points, 6 steps) to 23 s (12 atoms, 240 k-points, 8 steps) on 16 vCPUs (AMD EPYC), summing to 2.3 min.", "r²SCAN single point with band energies (6 atoms, 972 k-points, bands at 375 k-points, spin-polarised): 18 s on 16 vCPUs (AMD EPYC).", "Together these used 2.0 vCPU-hours."]}}